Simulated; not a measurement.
{"formula": "Ti12InSn3", "space_group": "Pmmm", "property": "relaxed structure and formation energy", "method": {"name": "r²SCAN", "program": "dft", "known_error": "On alloys and other crystals with few anions or none in our tests, it missed measured formation enthalpies by 0.05 eV per atom and volumes by 1.5% on average. Its competing phases and elements may have used any of our builds. Put on one zero, their energies agreed within 0.13 meV per atom in nine of ten, but about one magnetic run in fifty ended in another state."}, "notes": ["A learned potential took the relaxation's first steps, and DFT finished it. No distortion of lower symmetry was looked for, except any that an order of spins or orbitals brings, so the crystal may be unstable against one.", "The values with spin–orbit coupling rest on a further run, with no atom moved and the spins started along c. All the others leave it out.", "The hull is built from a list of measured and predicted phases of these elements, in the same method. Most of those were relaxed by a learned potential and then loosely by DFT, which in a few left the potential's cell as it was.", "In our tests the cohesive energies of 22 transition metals missed by 0.4 eV per atom on average, and a compound carries its elements' errors in proportion.", "The states at the Fermi level are averaged over about 0.1 eV.", "A label such as Ti1 counts that element's sites, in the structure's order.", "Our list of phases has no other structure of this formula, so none was compared.", "r²SCAN puts grey tin, the reference for Sn, about 0.1 eV per atom too far below white tin, the metal (against the real difference in Mehl et al., arXiv:2010.07168). So a metal's formation energy can be about 0.1 eV too high for each Sn atom, as our fit to measured intermetallics also finds, with a wide scatter. That changes its energy above the hull only where elemental Sn is a competing phase.", "r²SCAN can give a metal moments that are too large, or that the real one lacks, and can choose the wrong order."], "values": {"formation_energy_eV_per_atom": -0.304, "energy_above_hull_meV_per_atom": 3, "cohesive_energy_eV_per_atom": 4.58, "band_gap_eV": 0.0, "states_at_fermi_level_per_eV_per_atom": 0.6, "unenhanced_sommerfeld_coefficient_mJ_per_K2_per_mol_of_atoms": 1.41, "density_g_per_cm3": 5.92, "volume_Å3_per_atom": 18.33, "magnetic_order": "ferromagnetic", "kind_of_order_is_decided_in_this_method": true, "net_moment_μB_per_formula_unit": 14.03, "formation_energy_with_spin_orbit_eV_per_atom": -0.305, "band_gap_with_spin_orbit_eV": 0.0, "states_at_fermi_level_with_spin_orbit_per_eV_per_atom": 0.62, "dimensions_of_bonding": 3, "is_polar": false, "nearest_neighbours_Å": {"Ti–Ti": 2.63, "Ti–Sn": 2.94, "Ti–In": 2.95}, "neighbours": {"Ti1 and Ti3": "10 Ti (2 at 2.63 to 2.64 and 8 at 3.23 Å), 2 In at 2.95 Å and 2 Sn at 2.95 Å", "Ti2 and Ti4": "10 Ti (2 at 2.63 to 2.64 and 8 at 3.23 Å) and 4 Sn at 2.94 to 2.95 Å", "Ti5": "10 Ti (2 at 2.64 and 8 at 3.23 Å), 1 In at 2.95 Å and 3 Sn at 2.95 Å", "In": "12 Ti at 2.95 Å [icosahedron]", "Sn1 and Sn2": "12 Ti at 2.94 to 2.95 Å [icosahedron]"}, "lowest_mixture_of_other_formulas": [{"formula": "Ti3Sn", "space_group": "Pm-3n", "share_of_atoms": 0.75, "formation_energy_eV_per_atom": -0.344, "structure_is_by_analogy": true}, {"formula": "Ti3In", "space_group": "I4/mmm", "share_of_atoms": 0.25, "formation_energy_eV_per_atom": -0.197, "structure_is_from": "the Materials Project"}], "energy_above_that_mixture_meV_per_atom": 3}, "structure": {"cell": {"a": 5.273, "b": 5.274, "c": 10.546}, "sites": [["Ti", "2i", 0.2502, 0, 0], ["Ti", "2j", 0.25, 0, 0.5], ["Ti", "2r", 0, 0.5, 0.1253], ["Ti", "2r", 0, 0.5, 0.3751], ["Ti", "4v", 0.5, 0.2499, 0.2499], ["In", "1f", 0.5, 0.5, 0], ["Sn", "1h", 0.5, 0.5, 0.5], ["Sn", "2q", 0, 0, 0.2503]], "relaxed_in": "r²SCAN", "before_relaxation": {"source": "a calculated one from the Alexandria database", "space_group": "Pmmm", "cell": {"a": 5.235, "b": 5.235, "c": 10.487}, "sites": [["Ti", "2i", 0.2501, 0, 0], ["Ti", "2j", 0.2498, 0, 0.5], ["Ti", "2r", 0, 0.5, 0.1234], ["Ti", "2r", 0, 0.5, 0.3736], ["Ti", "4v", 0.5, 0.2505, 0.2507], ["In", "1f", 0.5, 0.5, 0], ["Sn", "1h", 0.5, 0.5, 0.5], ["Sn", "2q", 0, 0, 0.2505]]}}, "notes_on_the_results": {"notes": ["The formation energy is relative to ω-Ti (lower in r²SCAN than its usual form), tetragonal In and grey Sn."]}, "run_times": {"relaxation_and_ground_state": ["The learned potential PET-MAD, first guess at the structure, which DFT may not use (16 atoms): 10 s on 4 vCPUs (AMD EPYC).", "r²SCAN single point, 2 runs (16 atoms): 12 s (144 k-points, light settings) and 20 s (36 k-points, spin-polarised) on 4 vCPUs (AMD EPYC).", "r²SCAN single point, 44 runs (spin-polarised): from 15 s to 2.4 min (both of those: 16 atoms, 144 k-points, light settings) on 16 vCPUs, summing to 37 min.", "r²SCAN relaxation, 4 runs (spin-polarised): from 74 s (32 atoms, 72 k-points, 6 steps) to 2.2 min (32 atoms, 64 k-points, 5 steps) on 16 vCPUs (AMD EPYC), summing to 6.4 min.", "r²SCAN single point, 5 runs (16 atoms, 144 k-points, spin-polarised, light settings): 2.0 to 8.3 min each on 16 vCPUs (AMD EPYC), summing to 23 min.", "r²SCAN single point with band energies (16 atoms, 384 k-points, bands at 162 k-points, spin-polarised): 98 s on 16 vCPUs (AMD EPYC).", "r²SCAN single point with density of states (16 atoms, 64 k-points, 512-point k-mesh for the density of states, spin-polarised): 53 s on 16 vCPUs (AMD EPYC).", "r²SCAN+SOC single point with density of states (16 atoms, 64 k-points, 512-point k-mesh for the density of states): 4.1 min on 16 vCPUs (AMD EPYC).", "Together these used 19 vCPU-hours."]}}